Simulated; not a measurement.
{"formula": "ZnIn2Te2Se2", "space_group": "P1", "property": "piezoelectric response", "method": {"name": "r²SCAN+rVV10, from the Berry phases and stresses of strained cells, the Born charges and the vibrations at Γ, at 0 K, with the response to a field in r²SCAN", "program": "dft", "known_error": "In our tests of r²SCAN on three crystals like wurtzite, d₃₃ was 2 to 20% from the measured one, and a soft crystal's coefficients, or those whose electrons' and atoms' parts largely cancel, can be much further off."}, "notes": ["The coefficients are the independent ones of one domain, in Voigt's notation, with x along a and y in the plane of a and b. e is for a held strain, and d for a free crystal. Both change sign in the inverted crystal.", "The values leave out spin–orbit coupling.", "The remaining notes are on the crystal's structure and ground state.", "The gap in r²SCAN+rVV10 is typically 20 to 30% too narrow, by our tests.", "With spin–orbit coupling a gap in r²SCAN+rVV10 is usually too narrow, so it needn't be nearer the real one than the gap without."], "caution": "Some of these results are doubtful; see the notes after them.", "values": {"largest_longitudinal_e_C_per_m2": 0.23, "largest_longitudinal_d_pC_per_N": 4.8, "largest_shear_d_pC_per_N": 8.7, "size_of_hydrostatic_d_pC_per_N": 0.2, "largest_longitudinal_g_mV_m_per_N": 48.5, "largest_thickness_coupling_k2_percent": 0.8, "largest_shear_thickness_coupling_k2_percent": 1.5, "largest_clamped_film_e31f_C_per_m2": 0.19, "largest_harvesting_figure_GPa": 0.36, "e_C_per_m2": {"e11": -0.05, "e12": -0.02, "e13": -0.02, "e14": 0.14, "e15": -0.05, "e16": 0.01, "e21": -0.01, "e22": 0.0, "e23": -0.01, "e24": 0.05, "e25": 0.15, "e26": -0.02, "e31": -0.03, "e32": 0.03, "e33": 0.0, "e34": 0.0, "e35": -0.04, "e36": 0.19}, "d_pC_per_N": {"d11": -2.5, "d12": 1.2, "d13": 1.1, "d14": 5.8, "d15": -2.1, "d16": 0.4, "d21": -0.8, "d22": 0.7, "d23": 0.1, "d24": 2.1, "d25": 5.7, "d26": -0.8, "d31": -1.9, "d32": 1.6, "d33": 0.2, "d34": 0.4, "d35": -1.6, "d36": 6.6}}, "structure": {"cell": {"a": 5.873, "b": 5.975, "c": 7.273, "alpha": 113.28, "beta": 113.78, "gamma": 89.95}, "sites": [["Zn", "1a", 0, 0, 0], ["In", "1a", 0.5018, 0.4708, 0.0062], ["In", "1a", 0.7307, 0.2332, 0.5034], ["Te", "1a", 0.1323, 0.6365, 0.7302], ["Te", "1a", 0.9264, 0.8531, 0.2739], ["Se", "1a", 0.344, 0.367, 0.2568], ["Se", "1a", 0.6118, 0.0805, 0.7504]], "relaxed_in": "r²SCAN+rVV10", "starting_structure": "a calculated one from the Open Quantum Materials Database"}, "ground_state": {"method": "r²SCAN+rVV10", "program": "dft", "energy_above_hull_meV_per_atom": 10, "magnetic_order": "none"}, "notes_on_the_results": {"notes": ["Elastic constants, with the atoms free and no field: C₁₁ = 47.3, C₁₂ = 29.2, C₁₃ = 27.2, C₂₂ = 50.3, C₂₃ = 26.6, C₃₃ = 51.0, C₄₄ = 26.1, C₅₅ = 25.6 and C₆₆ = 28.4 GPa, among others.", "The longitudinal e is largest in size along (x, y, z) = (0.67, −0.47, 0.57), at −0.23 C/m². Of that, +0.55 comes from the electrons with the atoms held, and −0.78 from the atoms' shifts.", "A plate's most nearly longitudinal thickness vibration has a coupling k² of up to 0.8%, with the plate's normal along (x, y, z) = (0.75, −0.40, 0.53). Along it, the static permittivity with the cell held is 11.1, and the stiffness against stretching is 69 GPa. A shear thickness vibration's k² is up to 1.5%, with the normal along (x, y, z) = (0.11, −0.67, 0.73). Its motion is along (x, y, z) = (0.99, 0.07, −0.10), with an e of 0.20 C/m² in size and a stiffness at zero field of 25.8 GPa. The static permittivity along that normal is 11.4.", "In a film that its substrate holds in the plane, the transverse coefficient e₃₁,f, which is the charge on its faces for a stretch in the plane, is up to 0.19 C/m² in size, with the film's normal along (x, y, z) = (0.00, 0.03, 1.00). With that normal, e₃₁,f is −0.19 C/m² for a stretch along (x, y, z) = (0.76, −0.65, 0.02), against +0.19 for one across that. Of the −0.19, +0.51 comes from the electrons with the atoms held, and −0.70 from the atoms' shifts. The harvesting figure e₃₁,f²/ε is up to 0.36 GPa, with the normal along (x, y, z) = (0.04, 0.04, 1.00), where the film's relative permittivity is 11.7.", "In size, the largest longitudinal d is 4.8 pC/N, along (x, y, z) = (0.76, −0.39, 0.52). The largest voltage coefficient g of a plate with electrodes on its faces, which is d over the free crystal's permittivity, both along its normal, is 48.5 mV m/N, along (x, y, z) = (0.77, −0.39, 0.51). The largest shear coefficient of any cut is 8.7 pC/N in size, with the field along (x, y, z) = (0.73, 0.23, 0.65), and the shear in a plane that contains the field. The hydrostatic coefficient, which is the polarisation that an equal pressure on all sides gives, is 0.2 pC/N in size.", "A run warned that its k-mesh is coarse for the Berry phase, since the states at two neighbouring points overlap by only 0.78. So e and the figures that follow from it may be off, by an amount that we haven't tested."]}, "run_times": {"this_property": ["r²SCAN+rVV10 finite-difference Γ-point phonons with their ground state (7 atoms, 150 k-points): 5.6 min on 16 vCPUs (AMD EPYC).", "r²SCAN DFPT permittivity and Born charges with their ground state (7 atoms, 150 k-points, 567-point k-mesh for the density and further k-points of its own for the field's response): 3.6 min on 16 vCPUs (AMD EPYC).", "r²SCAN+rVV10 single point with Berry-phase polarisation, 13 runs (7 atoms, 180 k-points): 12 to 21 s each on 16 vCPUs (AMD EPYC), summing to 3.3 min.", "Together these used 3.3 vCPU-hours."]}}